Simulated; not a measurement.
{"formula": "Mn2AsPO7", "space_group": "Cm", "property": "relaxed structure and formation energy", "method": {"name": "r²SCAN+U (U = 1.7 eV on Mn)", "program": "dft", "known_error": "On oxides and halides with a U in our tests, it missed measured formation enthalpies by 0.03 eV per atom and volumes by 1% on average. Its competing phases and elements may have used any of our builds. Put on one zero, their energies agreed within 0.13 meV per atom in nine of ten, but about one magnetic run in fifty ended in another state."}, "notes": ["A learned potential took the relaxation's first steps, and DFT finished it. No distortion of lower symmetry was looked for, except any that an order of spins or orbitals brings, so the crystal may be unstable against one.", "The hull is built from a list of measured and predicted phases of these elements, in the same method. Most of those were relaxed by a learned potential and then loosely by DFT, which in a few left the potential's cell as it was.", "The energies of the metals with a U, and of O₂, F₂ and Cl₂, each have a shift that is fitted to measured formation enthalpies.", "A label such as O1 counts that element's sites, in the structure's order.", "Our list of phases has no other structure of this formula, so none was compared.", "Its gap is called direct or indirect in the zone of the magnetic cell, which is twice as large as the crystal's primitive cell and folds its bands.", "In our tests on oxides of divalent Mn or Ni, the gap in r²SCAN with a U was mostly too narrow, by up to 1.8 eV.", "r²SCAN+U can choose the wrong magnetic order, or give one to a crystal that really has none."], "values": {"formation_energy_eV_per_atom": -2.103, "energy_above_hull_meV_per_atom": 5, "band_gap_eV": 3.16, "gap_is_direct": false, "least_direct_gap_eV": 3.22, "density_g_per_cm3": 4.1, "volume_Å3_per_atom": 12.08, "magnetic_order": "antiferromagnetic", "kind_of_order_is_decided_in_this_method": true, "net_moment_μB_per_formula_unit": 0.0, "dimensions_of_bonding": 3, "is_polar": true, "nearest_neighbours_Å": {"P–O": 1.53, "As–O": 1.67, "Mn–O": 2.1}, "neighbours": {"Mn": "6 O at 2.10 to 2.34 Å", "As": "4 O (3 at 1.67 and 1 at 1.74 Å) [AsO₄ tetrahedron, angles 103 to 115°]", "P": "4 O (3 at 1.53 and 1 at 1.58 Å)", "O1 and O5": "1 As at 1.67 Å and 2 Mn at 2.10 to 2.24 Å", "O2": "1 P at 1.58 Å and 1 As at 1.74 Å (P–O–As 165°)", "O3 and O4": "1 P at 1.53 Å and 2 Mn at 2.17 to 2.34 Å"}, "shortest_distances_of_other_pairs_Å": {"Mn–Mn": 3.35}, "lowest_mixture_of_other_formulas": [{"formula": "Mn3(PO4)2", "space_group": "P2_1/c", "share_of_atoms": 0.591, "formation_energy_eV_per_atom": -2.431, "structure_is_from": "the Materials Project"}, {"formula": "MnAs2O6", "space_group": "P-31m", "share_of_atoms": 0.409, "formation_energy_eV_per_atom": -1.639, "structure_is_from": "the Materials Project"}], "energy_above_that_mixture_meV_per_atom": 5}, "structure": {"cell": {"a": 6.672, "b": 8.681, "c": 4.696, "beta": 102.37}, "sites": [["Mn", "4b", 0, 0.1928, 0], ["As", "2a", 0.2756, 0, 0.5939], ["P", "2a", 0.7252, 0, 0.4122], ["O", "2a", 0.131, 0, 0.2576], ["O", "2a", 0.5264, 0, 0.5435], ["O", "2a", 0.8972, 0, 0.6876], ["O", "4b", 0.2263, 0.3546, 0.2288], ["O", "4b", 0.265, 0.162, 0.7825]], "relaxed_in": "r²SCAN+U (U = 1.7 eV on Mn)", "before_relaxation": {"source": "a calculated one from the Open Quantum Materials Database", "space_group": "Cm", "cell": {"a": 6.619, "b": 8.672, "c": 4.684, "beta": 102.03}, "sites": [["Mn", "4b", 0, 0.1943, 0], ["As", "2a", 0.2703, 0, 0.5926], ["P", "2a", 0.7273, 0, 0.4124], ["O", "2a", 0.134, 0, 0.2455], ["O", "2a", 0.5315, 0, 0.5552], ["O", "2a", 0.9045, 0, 0.6856], ["O", "4b", 0.2277, 0.3535, 0.2279], ["O", "4b", 0.2617, 0.1668, 0.7784]]}}, "notes_on_the_results": {"notes": ["Through its 6 O, Mn shares edges with 3 Mn, and corners with 3 As and 3 P. Through its 4 O, As shares corners with 6 Mn and 1 P. Through its 4 O, P shares corners with 6 Mn and 1 As.", "The formation energy is relative to Mn's fitted energy, black As (not its usual form), black P (measured enthalpies usually start from red P or else from white P, which lies higher) and O₂'s fitted energy.", "Occupations of the d shells' natural orbitals, out of 1 for each spin, with U = 1.7 eV on Mn: Mn, majority 1.00 × 2, 0.99 × 3 and minority 0.08, 0.07, 0.03, 0.02 × 2."]}, "run_times": {"relaxation_and_ground_state": ["The learned potential PET-OMat, first guess at the structure, which DFT may not use (11 atoms): 10 s on 4 vCPUs (AMD EPYC).", "r²SCAN+U single point, 10 runs (spin-polarised): from 10 s (11 atoms, 48 k-points, light settings) to 15 s (22 atoms, 24 k-points, light settings) on 4 vCPUs (AMD EPYC), summing to 2.1 min.", "r²SCAN+U single point, 3 runs (spin-polarised): from 7 s (22 atoms, 32 k-points, light settings) to 19 s (22 atoms, 144 k-points) on 16 vCPUs (AMD EPYC), summing to 41 s.", "r²SCAN+U relaxation (11 atoms, 80 k-points, spin-polarised, 7 steps): 10 s on 16 vCPUs (AMD EPYC).", "r²SCAN+U single point with band energies, 2 runs (22 atoms, 144 k-points, spin-polarised): 34 s (bands at 32 k-points) and 45 s (bands at 86 k-points) on 16 vCPUs (AMD EPYC).", "Together these used 44 vCPU-minutes."]}}